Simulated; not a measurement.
{"formula": "CuI", "space_group": "F-43m", "property": "the gap in a hybrid whose exact exchange follows the crystal's screening at every distance", "method": {"name": "a range-separated dielectric-dependent hybrid, starting from the crystal as relaxed in r²SCAN+rVV10", "program": "dft", "run_in": "DD-RSH-CAM with spin–orbit coupling", "in_general": "DD-RSH-CAM (Chen et al., 2018, Phys. Rev. Materials 2, 073803) has full exact exchange at short range, and at long range a share 1/ε∞, by r²SCAN. Elements beyond Ni bring spin–orbit coupling, except beside some lanthanides. Zero-point motion is omitted. On 37 semiconductors without O or Cu, at measured cells, its mean error was 0.16 eV, and plain HSE06's 0.22. Many oxides' gaps are 0.5 to 1 eV too wide. The DFT code gives the permittivity, the screening and the levels. Our own scripts fit the range, and find the band edges, taking levels between the k-mesh's points from a like hybrid of shorter range.", "caveats": ["In our tests DD-RSH-CAM gives Cu₂O its measured gap, but makes those of CuCl, CuBr and CuI 0.5 to 0.8 eV too wide."]}, "notes": ["The share at long range is the inverse of the electronic permittivity, which by perturbation theory in r²SCAN is 5.76.", "In our tests DD-RSH-CAM gives Cu₂O its measured gap, but makes those of CuCl, CuBr and CuI 0.5 to 0.8 eV too wide."], "structure": {"cell": {"a": 5.981}, "sites": [["Cu", "4a", 0, 0, 0], ["I", "4c", 0.25, 0.25, 0.25]], "relaxed_in": "r²SCAN+rVV10", "starting_structure": "a measured one from the Crystallography Open Database"}, "values": {"band_gap_by_DD-RSH-CAM_in_eV": 3.61, "excess_of_the_least_direct_gap_over_the_band_gap_by_DD-RSH-CAM_in_eV": 0, "electronic_permittivity_by_r²SCAN": 5.76, "inverse_range_of_the_screening_in_Å⁻¹": 1.23}, "notes_on_the_results": {"notes": ["The DFT code calculated the crystal as relaxed in r²SCAN+rVV10, with no atom moved, and made its orbitals self-consistent in the dielectric-dependent hybrid DD-RSH-CAM. Here its share of exact exchange falls from 100% at short range to 17.4% at long range, and the rest is PBE's. The share is half way down when two electrons are 0.39 Å apart.", "The inverse range, μ = 1.23 Å⁻¹, is fitted to the screening, as calculated at 228 wavevectors in the random-phase approximation on r²SCAN's bands.", "Band gap in DD-RSH-CAM, with spin–orbit coupling: 3.61 eV, direct, at Γ. Without the coupling the band gap is 3.89 eV."]}, "run_times": {"this_calculation": ["r²SCAN DFPT permittivity and Born charges with their ground state (2 atoms, 7×7×7 k-mesh, 8×8×8 k-mesh for the field's response in a reduced basis): 30 s on 4 vCPUs (Intel Xeon).", "RPA@r²SCAN dielectric matrix at one q-point with its ground state (2 atoms, 2×2×2 k-mesh, 480 empty bands, 150 eV screening cutoff): 3 s on 4 vCPUs (Intel Xeon).", "DD-RSH-CAM single point (2 atoms, 6×6×6 k-mesh): 6 s on 16 vCPUs (Intel Xeon).", "DD-RSH-CAM's screened stand-in single point with band energies (2 atoms, 6×6×6 k-mesh, bands at 1 k-point): 10 s on 16 vCPUs (Intel Xeon).", "r²SCAN+SOC single point with band energies (2 atoms, 5×5×5 k-mesh, with a search for the band edges over many further k-points): 8 s on 4 vCPUs (Intel Xeon).", "DD-RSH-CAM+SOC single point (2 atoms, 6×6×6 k-mesh): 23 s on 16 vCPUs (Intel Xeon).", "DD-RSH-CAM's screened stand-in+SOC single point with band energies (2 atoms, 6×6×6 k-mesh, bands at 1 k-point): 34 s on 16 vCPUs (Intel Xeon).", "Together these used 22 vCPU-minutes."]}}